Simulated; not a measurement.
{"formula": "Sc6AgGa3", "space_group": "P2_1/m", "property": "plasma frequency and Fermi velocity", "method": {"name": "r²SCAN", "program": "The DFT code and BoltzTraP2 26.3.1", "known_error": "In our tests on 28 metals, its plasma frequencies missed the measured ones by 13% in the median and were mostly too high, most of all in the magnets Fe and FeSn, at 1.7 and 2.6 times the measured."}, "notes": ["BoltzTraP2 interpolated the bands from 2834 irreducible k-points. The sums over the Fermi surface are at 300 K, without spin–orbit coupling. The plasma frequency is Drude's, unscreened. All electrons are taken to have one mean free path λ, which isn't calculated. Correlations that make electrons heavier are left out.", "These are the figures of the magnetic order that is given, and can change much with that order."], "caution": "The crystal's structure or ground state is in some doubt; see the notes after the results.", "values": {"plasma_frequency_eV": 1.58, "rms_fermi_velocity_1e5_m_per_s": 1.67, "resistivity_times_mean_free_path_1e-16_ohm_m2": 36.0, "lowest_plasma_frequency_eV": 1.42, "highest_plasma_frequency_eV": 1.78, "resistivity_times_mean_free_path_along_best_axis_1e-16_ohm_m2": 28.9, "resistivity_times_mean_free_path_along_worst_axis_1e-16_ohm_m2": 42.0, "spin_polarisation_of_current_percent": -8}, "structure": {"cell": {"a": 8.441, "b": 4.785, "c": 10.473, "beta": 108.2}, "sites": [["Sc", "2e", 0.0394, 0.25, 0.4116], ["Sc", "2e", 0.2469, 0.25, 0.9961], ["Sc", "2e", 0.3653, 0.25, 0.33], ["Sc", "2e", 0.3969, 0.25, 0.6198], ["Sc", "2e", 0.6653, 0.25, 0.1992], ["Sc", "2e", 0.8487, 0.25, 0.825], ["Ag", "2e", 0.5521, 0.25, 0.8943], ["Ga", "2e", 0.1247, 0.25, 0.7109], ["Ga", "2e", 0.7187, 0.25, 0.5299], ["Ga", "2e", 0.9711, 0.25, 0.1185]], "relaxed_in": "r²SCAN", "starting_structure": "a calculated one from the Alexandria database"}, "ground_state": {"method": "r²SCAN", "program": "dft", "energy_above_hull_meV_per_atom": 91, "magnetic_order": "ferromagnetic", "kind_of_order_is_decided_in_this_method": false}, "notes_on_the_results": {"notes": ["The plasma frequency is 1.78 eV along b, 1.52 at 14° from [101] and 1.42 along [10−1], with a root mean square of 1.58.", "The resistivity times λ is 28.9 × 10⁻¹⁶ Ω m² along b, 40.3 at 5° from the normal to the bc plane and 42.0 at 5° from c, with a harmonic mean of 36.0.", "The mean plasma frequency is 1.07 eV for the majority spin and 1.16 eV for the minority spin, which add in squares. In these sums the two spins have 0.40 and 0.29 states per eV and atom, with root-mean-square velocities of 1.48 and 1.91 × 10⁵ m/s. With one relaxation time, the current's spin polarisation is 8%, in favour of the minority spin.", "The remaining notes are on the crystal's structure and ground state.", "The magnetic order is undecided, since the lowest states are too close to rank with confidence. DFT often gives a metal weak moments that the real one lacks, so this one's may not be real."]}, "run_times": {"this_property": ["r²SCAN single point with band energies, 14 runs (20 atoms, 240 k-points, spin-polarised): from 81 s (bands at 155 k-points) to 5.5 min (bands at 567 k-points) on 16 vCPUs (Intel Xeon), summing to 45 min.", "BoltzTraP2, band interpolation and Boltzmann transport, 5 runs (20 atoms, 23 bands): from 4 s (59 irreducible k-points) to 42 s (2,834 irreducible k-points) on 4 vCPUs (Intel Xeon), summing to 66 s.", "Together these used 12 vCPU-hours."]}}